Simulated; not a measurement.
{"material": "Ti(0001) on TiSi-ended Ti₅Si₃(10−11) (Mn₅Si₃ structure)", "family": "metal films on silicides and a germanide", "design": {"metal": "Ti(0001)", "substrate": "Ti5Si3(10-11):TiSi"}, "interface": "Ti(0001) on TiSi-ended Ti₅Si₃(10−11) (Mn₅Si₃ structure)", "metal_structure": "hcp", "model": "A clean film on a clean face, at 0 K. It is strained to a common cell with at least six of its atoms to a layer, and never to a smaller one or a multiple of that, even where the two lattices match, so it usually meets the face at many different sites. The work of adhesion is the work to part them, or twice the metal's surface energy if that is less. The contact angle follows from it by the Young–Dupré equation.", "method": "r²SCAN+rVV10 with PAW at 450 eV, in the DFT code. The learned potential PET-MAD searched for the face's reconstruction and the film's placing, and DFT relaxed the lowest that it found, with the ceramic's lower half held and the film's outer layers rigid. There is no dipole correction. Each material's crystal and surface energy, and an insulator's band edges, were calculated once beforehand, and aren't among this design's timed runs.", "check_against_measurements": {"summary": "No measurement of wetting was found for these crystals, so the values are unchecked. On insulating oxides and halides, the same method's changes were 0.73 J/m² off, against 0.84 for predicting none.", "properties": {}}, "warnings": ["This face's ending names its highest atoms, or an ionic crystal's highest cation, which needn't make up its whole outer plane."], "work_of_adhesion_J_per_m2": 3.96, "work_to_part_J_per_m2": 3.96, "work_to_part_before_sides_relax_J_per_m2": 4.63, "work_to_part_by_PET_MAD_J_per_m2": 3.7, "given_back_as_sides_relax_J_per_m2": {"film": 0.49, "ceramic": 0.17}, "contact_angle_degrees": 50, "metal_surface_energy_J_per_m2": 2.4, "ceramic_surface_energy_mean_of_both_faces_J_per_m2": 2.6, "first_layer_above_highest_ceramic_atom_angstrom": 1.61, "first_layer_to_nearest_ceramic_atom": {"Ti–Ti": {"least_angstrom": 2.31, "mean_angstrom": 2.84, "film_atoms": 17, "film_atoms_near_the_least": 6, "near_means_within_angstrom": 0.35}, "Ti–Si": {"least_angstrom": 2.43, "mean_angstrom": 2.89, "film_atoms": 17, "film_atoms_near_the_least": 11, "near_means_within_angstrom": 0.35}}, "in_the_top_angstrom_of_a_cell_of_the_bare_face": "3 Ti and 3 Si", "area_angstrom2": 122.1, "film_principal_strains": [0.0131, -0.0455], "angle_as_laid_between_film_shortest_in_plane_bond_and_face_shortest_repeat_degrees": 20.2, "k_mesh": [4, 2, 1], "crystals": ["Ti₅Si₃ is indexed in P63/mcm, with a = 7.432 Å, c = 5.100 Å, as DFT relaxed it. It started from the Crystallography Open Database's entry 1541130, which PET-MAD relaxed first."], "structure_relaxed_by_PET_MAD": {"cell_angstrom": [[3.064, 6.771, 0.0], [-14.963, 6.771, 0.0], [0.0, 0.0, 30.925]], "elements": ["Ti", "Ti", "Ti", "Ti", "Si", "Si", "Ti", "Ti", "Ti", "Ti", "Si", "Si", "Ti", "Ti", "Si", "Si", "Ti", "Ti", "Ti", "Ti", "Si", "Si", "Ti", "Ti", "Ti", "Ti", "Si", "Si", "Ti", "Ti", "Si", "Si", "Ti", "Ti", "Ti", "Ti", "Si", "Si", "Ti", "Ti", "Ti", "Ti", "Si", "Si", "Ti", "Ti", "Si", "Si", "Ti", "Ti", "Ti", "Ti", "Si", "Si", "Ti", "Ti", "Ti", "Ti", "Si", "Si", "Ti", "Ti", "Si", "Si", "Ti", "Ti", "Ti", "Ti", "Si", "Si", "Ti", "Ti", "Ti", "Ti", "Si", "Si", "Ti", "Ti", "Si", "Si", "Ti", "Ti", "Ti", "Ti", "Si", "Si", "Ti", "Ti", "Ti", "Ti", "Si", "Si", "Ti", "Ti", "Si", "Si", "Ti", "Ti", "Ti", "Ti", "Ti", "Ti", "Ti", "Ti", "Ti", "Ti", "Ti", "Ti", "Ti", "Ti", "Ti", "Ti", "Ti", "Ti", "Ti", "Ti", "Ti", "Ti", "Ti", "Ti", "Ti", "Ti", "Ti", "Ti", "Ti", "Ti", "Ti", "Ti", "Ti", "Ti", "Ti", "Ti", "Ti", "Ti", "Ti", "Ti", "Ti", "Ti", "Ti", "Ti", "Ti", "Ti", "Ti", "Ti", "Ti", "Ti", "Ti", "Ti", "Ti", "Ti", "Ti", "Ti", "Ti", "Ti", "Ti", "Ti", "Ti", "Ti", "Ti", "Ti", "Ti", "Ti", "Ti", "Ti"], "positions_angstrom": [[-3.651, 2.605, 5.5], [-9.601, 9.376, 5.5], [1.181, 2.77, 5.7], [-4.768, 9.541, 5.7], [-0.786, 6.891, 5.846], [-9.8, 6.891, 5.846], [1.796, 7.247, 5.846], [-7.218, 7.247, 5.846], [-5.739, 4.661, 6.399], [-11.688, 11.432, 6.399], [-4.654, 7.025, 6.165], [-13.667, 7.025, 6.165], [-2.682, 5.23, 6.44], [-8.632, 12.001, 6.44], [-1.295, 3.04, 6.533], [-7.244, 9.811, 6.533], [-2.668, 8.343, 7.215], [-11.682, 8.343, 7.215], [0.328, 4.964, 7.283], [-8.686, 4.964, 7.283], [-4.104, 3.46, 7.873], [-10.054, 10.23, 7.873], [-2.686, 1.252, 7.895], [-8.636, 8.023, 7.895], [0.307, 1.906, 8.243], [-5.643, 8.677, 8.243], [2.285, 6.273, 8.226], [-6.728, 6.273, 8.226], [-4.134, 5.951, 8.548], [-13.148, 5.951, 8.548], [-1.558, 6.375, 8.6], [-10.572, 6.375, 8.6], [-6.443, 3.924, 9.23], [-12.392, 10.694, 9.23], [-1.888, 3.914, 9.218], [-7.838, 10.685, 9.218], [-3.666, 8.21, 9.786], [-12.68, 8.21, 9.786], [-1.084, 8.627, 9.914], [-10.098, 8.627, 9.914], [0.384, 5.937, 10.229], [-8.629, 5.937, 10.229], [-1.565, 1.589, 10.231], [-7.514, 8.36, 10.231], [-5.594, 6.61, 10.554], [-14.608, 6.61, 10.554], [-4.212, 4.385, 10.652], [-10.162, 11.156, 10.652], [0.369, 2.893, 11.255], [-5.574, 9.697, 11.254], [-2.576, 6.251, 11.204], [-11.567, 6.251, 11.227], [1.992, 4.764, 11.856], [-6.996, 4.809, 11.855], [-2.544, 9.323, 11.896], [-11.574, 9.325, 11.886], [-2.56, 3.198, 12.243], [-8.489, 10.019, 12.225], [-0.635, 7.532, 12.218], [-9.634, 7.585, 12.254], [-1.09, 0.505, 12.565], [-7.034, 7.348, 12.576], [-4.46, 7.715, 12.653], [-13.454, 7.704, 12.654], [-0.387, 5.212, 13.312], [-9.332, 5.298, 13.37], [-4.723, 5.229, 13.201], [-10.748, 12.025, 13.213], [-0.645, 2.727, 13.938], [-6.605, 9.602, 13.942], [-4.016, 9.977, 13.903], [-12.989, 9.909, 13.998], [-2.563, 7.234, 14.27], [-11.509, 7.286, 14.313], [-4.446, 2.886, 14.218], [-10.355, 9.717, 14.125], [0.429, 7.84, 14.516], [-8.513, 7.901, 14.583], [1.848, 5.666, 14.654], [-7.024, 5.702, 14.577], [-2.524, 4.177, 15.419], [-8.518, 11.172, 15.252], [-5.488, 7.586, 15.328], [-14.375, 7.421, 15.205], [-0.957, 6.152, 15.921], [-9.842, 6.217, 16.02], [0.423, 3.927, 16.095], [-8.411, 4.024, 16.051], [-5.256, 4.59, 16.041], [-11.408, 11.32, 16.125], [-3.52, 8.946, 16.186], [-12.601, 8.902, 16.445], [-3.986, 1.902, 16.641], [-10.002, 8.903, 16.474], [-1.288, 2.04, 16.361], [-7.351, 9.15, 16.46], [-8.629, 13.401, 17.769], [-8.538, 10.363, 18.356], [-5.502, 14.248, 18.089], [-11.229, 14.744, 18.158], [-10.941, 11.985, 18.636], [-8.16, 15.927, 18.715], [-13.365, 16.292, 18.677], [-13.595, 13.28, 17.357], [-10.404, 17.505, 18.551], [-15.694, 17.782, 18.388], [-15.906, 14.927, 18.938], [-12.957, 18.925, 18.348], [-18.103, 19.503, 18.107], [-18.171, 16.696, 18.477], [-18.353, 13.571, 17.531], [-21.045, 18.358, 18.456], [-20.635, 15.455, 18.276], [-9.42, 14.475, 20.542], [-9.25, 11.774, 20.696], [-6.409, 15.788, 20.778], [-11.568, 16.22, 20.749], [-12.016, 13.453, 20.595], [-8.93, 17.404, 20.866], [-14.121, 17.786, 20.807], [-14.256, 14.969, 20.92], [-14.562, 12.254, 20.66], [-16.662, 19.441, 20.553], [-16.774, 16.648, 20.86], [-17.113, 13.698, 20.69], [-19.07, 20.933, 20.581], [-19.229, 18.234, 20.636], [-19.352, 15.386, 20.707], [-6.885, 13.14, 20.512], [-21.842, 16.936, 20.694], [-8.272, 13.128, 23.112], [-8.473, 10.34, 23.112], [-5.611, 14.323, 23.112], [-10.732, 14.721, 23.112], [-10.934, 11.933, 23.112], [-8.071, 15.916, 23.112], [-13.193, 16.314, 23.112], [-13.394, 13.526, 23.112], [-10.531, 17.509, 23.112], [-15.653, 17.907, 23.112], [-15.854, 15.119, 23.112], [-12.992, 19.102, 23.112], [-18.114, 19.5, 23.112], [-18.315, 16.712, 23.112], [-18.516, 13.924, 23.112], [-20.775, 18.305, 23.112], [-20.976, 15.517, 23.112], [-9.025, 14.588, 25.425], [-9.226, 11.8, 25.425], [-6.364, 15.783, 25.425], [-11.486, 16.181, 25.425], [-11.687, 13.393, 25.425], [-8.824, 17.376, 25.425], [-13.946, 17.774, 25.425], [-14.147, 14.986, 25.425], [-14.348, 12.198, 25.425], [-16.406, 19.368, 25.425], [-16.607, 16.58, 25.425], [-16.808, 13.792, 25.425], [-18.867, 20.961, 25.425], [-19.068, 18.173, 25.425], [-19.269, 15.385, 25.425], [-6.565, 12.995, 25.425], [-21.729, 16.978, 25.425]]}, "structure_relaxed_by_DFT": {"cell_angstrom": [[3.064, 6.771, 0.0], [-14.963, 6.771, 0.0], [0.0, 0.0, 30.925]], "elements": ["Ti", "Ti", "Ti", "Ti", "Si", "Si", "Ti", "Ti", "Ti", "Ti", "Si", "Si", "Ti", "Ti", "Si", "Si", "Ti", "Ti", "Ti", "Ti", "Si", "Si", "Ti", "Ti", "Ti", "Ti", "Si", "Si", "Ti", "Ti", "Si", "Si", "Ti", "Ti", "Ti", "Ti", "Si", "Si", "Ti", "Ti", "Ti", "Ti", "Si", "Si", "Ti", "Ti", "Si", "Si", "Ti", "Ti", "Ti", "Ti", "Si", "Si", "Ti", "Ti", "Ti", "Ti", "Si", "Si", "Ti", "Ti", "Si", "Si", "Ti", "Ti", "Ti", "Ti", "Si", "Si", "Ti", "Ti", "Ti", "Ti", "Si", "Si", "Ti", "Ti", "Si", "Si", "Ti", "Ti", "Ti", "Ti", "Si", "Si", "Ti", "Ti", "Ti", "Ti", "Si", "Si", "Ti", "Ti", "Si", "Si", "Ti", "Ti", "Ti", "Ti", "Ti", "Ti", "Ti", "Ti", "Ti", "Ti", "Ti", "Ti", "Ti", "Ti", "Ti", "Ti", "Ti", "Ti", "Ti", "Ti", "Ti", "Ti", "Ti", "Ti", "Ti", "Ti", "Ti", "Ti", "Ti", "Ti", "Ti", "Ti", "Ti", "Ti", "Ti", "Ti", "Ti", "Ti", "Ti", "Ti", "Ti", "Ti", "Ti", "Ti", "Ti", "Ti", "Ti", "Ti", "Ti", "Ti", "Ti", "Ti", "Ti", "Ti", "Ti", "Ti", "Ti", "Ti", "Ti", "Ti", "Ti", "Ti", "Ti", "Ti", "Ti", "Ti", "Ti", "Ti"], "positions_angstrom": [[-3.651, 2.605, 5.5], [-9.601, 9.376, 5.5], [1.181, 2.77, 5.7], [-4.768, 9.541, 5.7], [-0.786, 6.891, 5.846], [-9.8, 6.891, 5.846], [1.796, 7.247, 5.846], [-7.218, 7.247, 5.846], [-5.739, 4.661, 6.399], [-11.688, 11.432, 6.399], [-4.654, 7.025, 6.165], [-13.667, 7.025, 6.165], [-2.682, 5.23, 6.44], [-8.632, 12.001, 6.44], [-1.295, 3.04, 6.533], [-7.244, 9.811, 6.533], [-2.668, 8.343, 7.215], [-11.682, 8.343, 7.215], [0.328, 4.964, 7.283], [-8.686, 4.964, 7.283], [-4.104, 3.46, 7.873], [-10.054, 10.23, 7.873], [-2.686, 1.252, 7.895], [-8.636, 8.023, 7.895], [0.307, 1.906, 8.243], [-5.643, 8.677, 8.243], [2.285, 6.273, 8.226], [-6.728, 6.273, 8.226], [-4.134, 5.951, 8.548], [-13.148, 5.951, 8.548], [-1.558, 6.375, 8.6], [-10.572, 6.375, 8.6], [-6.443, 3.924, 9.23], [-12.392, 10.694, 9.23], [-1.888, 3.914, 9.218], [-7.838, 10.685, 9.218], [-3.666, 8.21, 9.786], [-12.68, 8.21, 9.786], [-1.084, 8.627, 9.914], [-10.098, 8.627, 9.914], [0.384, 5.937, 10.229], [-8.629, 5.937, 10.229], [-1.565, 1.589, 10.231], [-7.514, 8.36, 10.231], [-5.594, 6.61, 10.554], [-14.608, 6.61, 10.554], [-4.212, 4.385, 10.652], [-10.162, 11.156, 10.652], [0.385, 2.879, 11.249], [-5.554, 9.685, 11.228], [-2.568, 6.252, 11.19], [-11.565, 6.251, 11.214], [1.983, 4.763, 11.858], [-7.002, 4.807, 11.859], [-2.536, 9.321, 11.887], [-11.566, 9.318, 11.878], [-2.549, 3.196, 12.231], [-8.485, 10.0, 12.213], [-0.626, 7.532, 12.216], [-9.626, 7.576, 12.246], [-1.075, 0.504, 12.552], [-7.021, 7.333, 12.574], [-4.44, 7.7, 12.634], [-13.436, 7.683, 12.647], [-0.353, 5.21, 13.288], [-9.299, 5.298, 13.391], [-4.727, 5.215, 13.179], [-10.745, 12.002, 13.184], [-0.639, 2.73, 13.94], [-6.6, 9.596, 13.932], [-3.999, 9.96, 13.885], [-12.98, 9.898, 13.974], [-2.53, 7.236, 14.221], [-11.49, 7.27, 14.278], [-4.419, 2.881, 14.196], [-10.343, 9.696, 14.111], [0.459, 7.825, 14.506], [-8.498, 7.887, 14.557], [1.877, 5.653, 14.621], [-7.001, 5.687, 14.6], [-2.499, 4.184, 15.403], [-8.478, 11.125, 15.192], [-5.437, 7.574, 15.253], [-14.349, 7.418, 15.163], [-0.939, 6.169, 15.885], [-9.845, 6.197, 16.03], [0.442, 3.939, 16.078], [-8.397, 3.994, 16.042], [-5.24, 4.548, 16.016], [-11.361, 11.307, 16.068], [-3.479, 8.926, 16.154], [-12.583, 8.9, 16.4], [-3.963, 1.911, 16.63], [-9.973, 8.895, 16.469], [-1.249, 2.031, 16.324], [-7.314, 9.094, 16.425], [-8.69, 13.425, 17.746], [-8.492, 10.405, 18.294], [-5.505, 14.255, 18.101], [-11.235, 14.727, 18.1], [-10.95, 11.931, 18.547], [-8.234, 15.945, 18.655], [-13.314, 16.372, 18.608], [-13.593, 13.278, 17.338], [-10.45, 17.511, 18.545], [-15.735, 17.801, 18.398], [-15.863, 14.966, 18.89], [-12.944, 18.956, 18.309], [-18.172, 19.516, 17.957], [-18.195, 16.72, 18.446], [-18.366, 13.555, 17.528], [-20.971, 18.322, 18.439], [-20.61, 15.443, 18.248], [-9.409, 14.47, 20.521], [-9.254, 11.752, 20.62], [-6.408, 15.782, 20.665], [-11.585, 16.198, 20.69], [-12.016, 13.432, 20.521], [-8.927, 17.402, 20.798], [-14.135, 17.788, 20.736], [-14.21, 14.978, 20.816], [-14.584, 12.267, 20.624], [-16.717, 19.442, 20.472], [-16.768, 16.641, 20.794], [-17.151, 13.68, 20.611], [-19.08, 20.897, 20.521], [-19.206, 18.193, 20.582], [-19.351, 15.366, 20.626], [-6.926, 13.114, 20.457], [-21.869, 16.922, 20.63], [-8.265, 13.121, 23.038], [-8.466, 10.333, 23.038], [-5.603, 14.316, 23.038], [-10.725, 14.714, 23.038], [-10.926, 11.926, 23.038], [-8.063, 15.909, 23.038], [-13.185, 16.307, 23.038], [-13.386, 13.519, 23.038], [-10.524, 17.502, 23.038], [-15.646, 17.9, 23.038], [-15.847, 15.112, 23.038], [-12.984, 19.095, 23.038], [-18.106, 19.493, 23.038], [-18.307, 16.705, 23.038], [-18.508, 13.917, 23.038], [-20.768, 18.298, 23.038], [-20.969, 15.51, 23.038], [-9.018, 14.581, 25.351], [-9.219, 11.793, 25.351], [-6.356, 15.776, 25.351], [-11.478, 16.174, 25.351], [-11.679, 13.386, 25.351], [-8.816, 17.369, 25.351], [-13.938, 17.767, 25.351], [-14.14, 14.979, 25.351], [-14.341, 12.191, 25.351], [-16.399, 19.361, 25.351], [-16.6, 16.573, 25.351], [-16.801, 13.784, 25.351], [-18.859, 20.954, 25.351], [-19.06, 18.166, 25.351], [-19.261, 15.378, 25.351], [-6.557, 12.988, 25.351], [-21.722, 16.971, 25.351]]}, "run_times": ["search of a film's placings with PET-MAD (164 atoms): 259 s on 16 vCPUs (AMD EPYC).", "r²SCAN+rVV10 relaxation of a slab, 5 runs (68 to 164 atoms): 98 to 2,231 s each on 16 vCPUs (AMD EPYC, Intel Xeon)."]}